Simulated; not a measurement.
{"molecule": "HfF(NMe2)2", "what": "The cross section and rate for the ionisation of bis(dimethylamido)fluorohafnium by electrons, with its polarisability, in the gas", "formula": "C4H12FHfN2", "ligands": {"NMe2": "dimethylamido"}, "about": "Each species is calculated as one molecule in vacuum, in its lowest form found. Molecules are chosen to fill series, and some have never been made.", "series": ["The ions of MF(NMe2)2, in the gas", "The ions of Hf(NMe2)2X, in the gas", "The ions of HfFX2, in the gas", "The ions of HfFₙ(NMe2)2, in the gas", "The ions of HfF₃₋ₙ(NMe2)ₙ, in the gas", "The ions of HfF(NMe2)ₙ, in the gas"], "method": {"structure": "The lowest form found of the neutral, a doublet, from starts that the learned potential OrbMol-v2 proposed. It was relaxed in ωB97X-D3(BJ), in PySCF.", "cross_section": "The binary-encounter-Bethe (BEB) model of Kim and Rudd (Phys. Rev. A 50, 3954), a formula with no fitted constant, on the binding and kinetic energies of Hartree–Fock orbitals from PySCF 2.15.1. Those are in def2-TZVP. The level with the largest share (100%) of the orbital that ωB97X-D3(BJ)'s ion lacks is moved to ωB97M-V's vertical ionisation energy, as is any that lies above that, and the others keep Hartree–Fock's energies, which are often too deep. The rates depend strongly on those levels, so they're rougher than the peak. It's the total over all the ions that a collision gives, but leaves out excitation followed by autoionisation. Orbitals of like energies are listed together. Atoms beyond Ne have that basis uncontracted, and SBKJC core potentials, after Huo and Kim (Chem. Phys. Lett. 319, 576). Ionisation from those cores is left out.", "on_G₀W₀'s_levels": "The same sum, on ωB97X-D3(BJ)'s orbitals in that basis, with their binding energies from PySCF's G₀W₀ (density-fitted, by analytic continuation), and with no level moved. Each estimates a band of the photoelectron spectrum, without spin–orbit coupling, though beyond about 20 eV a real band often breaks up into satellites. Levels that DFT puts deeper than 40 eV only keep DFT's energies, and are marked so. A level's make-up is Löwdin's, in the free atoms' orbitals. Each spin has levels of its own, which only roughly stand for the ion's multiplets.", "dipole_and_polarisability": "ωB97M-V without its VV10 term, in PySCF, with all electrons in x2c-TZVPPall and diffuse functions. The polarisability is the electronic part alone, from the dipole in small static fields."}, "checks_against_measurements": ["On 1 measured peak cross section of a transition metal's compound, BEB on Hartree–Fock's levels is off by 0.30 Å² (2.0%), but that is too few to judge. BEB on G₀W₀'s levels is off by 9.7%.", "The rates, and the cross sections away from the peak, aren't checked.", "On 23 measured first photoelectron bands of transition metals' compounds (mostly closed shells), G₀W₀ is off by a mean of 0.25 eV (2.6%) and at most 0.7 eV, which passes the limit of 5% that was set beforehand. Their deeper levels aren't checked.", "On 16 measured polarisabilities (of hydrides, halides, three metallocenes and OsO4), ωB97M-V is off by a mean of 0.31 Å³ (3.6%), which passes the limit of 6% that was set beforehand, as do its trends. It had no case like this one, so this counts as unchecked."], "vertical_ionisation_energy_eV": {"ωB97M-V": 6.14, "PBE0-D3(BJ)": 6.18, "r²SCAN-D4": 6.24, "B2GP-PLYP-D3(BJ)": 6.09}, "Hartree–Fock_orbitals_[binding_eV,kinetic_eV,electrons]": [[7.0, 22.5, 1, "moved to the ionisation energy"], [9.2, 37.7, 1], [9.5, 38.8, 2], [9.8, 39.3, 1], [12.4, 44.5, 2], [12.7, 41.0, 2], [13.8, 34.6, 2], [14.2, 33.6, 2], [14.8, 27.4, 4], [16.2, 53.8, 2], [16.2, 79.0, 2], [16.4, 42.0, 2], [16.5, 58.6, 2], [16.8, 26.3, 4], [16.8, 66.8, 2], [16.9, 29.5, 2], [17.6, 33.6, 2], [22.5, 39.9, 4], [25.9, 36.7, 4], [32.0, 47.1, 4], [39.9, 98.9, 2], [43.3, 44.4, 1], [44.6, 42.6, 3], [45.3, 50.6, 2], [80.8, 33.0, 2], [306.2, 436.0, 8], [422.6, 601.9, 4], [713.7, 1013.4, 2]], "BEB_cross_section_Å²": {"8 eV": 0.495, "10 eV": 1.09, "12 eV": 1.99, "15 eV": 3.57, "20 eV": 7.49, "30 eV": 13.7, "50 eV": 19.0, "70 eV": 20.3, "100 eV": 20.0, "200 eV": 16.2, "500 eV": 9.67, "1000 eV": 5.9}, "its_peak": {"eV": 78, "Å²": 20.4}, "BEB_rate_coefficient_for_Maxwellian_electrons_m³_per_s": {"kT = 2 eV": {"value": 1.4e-15, "with_the_methods'_highest_and_lowest_ionisation_energies": [1.3e-15, 1.5e-15]}, "kT = 3 eV": {"value": 6.8e-15, "with_the_methods'_highest_and_lowest_ionisation_energies": [6.6e-15, 6.9e-15]}, "kT = 5 eV": {"value": 3.2e-14, "with_the_methods'_highest_and_lowest_ionisation_energies": [3.2e-14, 3.2e-14]}, "kT = 10 eV": {"value": 1.4e-13, "with_the_methods'_highest_and_lowest_ionisation_energies": [1.4e-13, 1.5e-13]}}, "on_G₀W₀'s_levels": {"G₀W₀_levels_[binding_eV,kinetic_eV,electrons,make-up]": [[6.2, 22.6, 1, "60% Hf 5d, 38% Hf 6s"], [8.5, 40.0, 2, "70% N 2p"], [8.8, 39.1, 2, "60% N 2p"], [11.2, 48.5, 2, "44% N 2p"], [11.6, 42.8, 2, "44% N 2p, 22% C 2p"], [13.1, 36.8, 2, "52% C 2p, 32% H 1s"], [13.4, 34.6, 2, "51% C 2p, 32% H 1s"], [13.9, 45.4, 2, "40% C 2p, 31% F 2p"], [14.0, 28.1, 2, "59% C 2p, 38% H 1s"], [14.0, 62.1, 2, "62% F 2p"], [14.1, 74.2, 2, "81% F 2p"], [14.5, 79.5, 2, "84% F 2p"], [15.3, 35.9, 4, "46% C 2p, 28% N 2p"], [15.5, 26.3, 4, "52% C 2p, 26% H 1s"], [15.6, 29.6, 2, "50% C 2p, 25% H 1s"], [16.2, 28.8, 2, "46% C 2p, 22% H 1s"], [20.1, 41.0, 4, "32% H 1s, 22% C 2s"], [23.0, 37.9, 4, "48% C 2s, 32% H 1s"], [27.2, 47.7, 4, "41% N 2s, 27% C 2s"], [34.1, 106.0, 2, "86% F 2s"], [39.2, 44.0, 1, "100% Hf 5p"], [40.5, 43.5, 5, "94% Hf 5p", "DFT's"], [72.4, 33.5, 2, "98% Hf 5s", "DFT's"], [280.3, 435.5, 8, "99% C 1s", "DFT's"], [391.6, 601.4, 4, "100% N 1s", "DFT's"], [672.3, 1012.9, 2, "100% F 1s", "DFT's"]], "BEB_cross_section_Å²": {"8 eV": 0.471, "10 eV": 1.37, "12 eV": 2.47, "15 eV": 4.58, "20 eV": 9.47, "30 eV": 16.5, "50 eV": 22.1, "70 eV": 23.4, "100 eV": 22.8, "200 eV": 18.3, "500 eV": 10.8, "1000 eV": 6.57}, "its_peak": {"eV": 74, "Å²": 23.4}, "BEB_rate_coefficient_for_Maxwellian_electrons_m³_per_s": {"kT = 2 eV": 1.7e-15, "kT = 3 eV": 8.3e-15, "kT = 5 eV": 4e-14, "kT = 10 eV": 1.8e-13}, "agreement": "Its first level, at 6.20 eV, is 1% above ωB97M-V's vertical ionisation energy. Its peak is 15% above that on Hartree–Fock's levels, and its rate at kT = 3 eV is 23% above theirs."}, "in_ωB97M-V": {"dipole_moment_D": 2.33, "mean_polarisability_Å³": 18.3}, "atoms_in_ωB97X-D3(BJ)_Å": "Hf 0.000 0.000 0.000; F -1.342 -0.784 1.155; C 1.631 2.688 -0.306; N 0.635 1.888 0.375; C 0.023 2.585 1.495; H 1.195 3.618 -0.720; H 2.456 2.979 0.371; H 2.074 2.129 -1.146; H -0.730 1.945 1.990; H 0.770 2.866 2.262; H -0.494 3.508 1.171; C 0.153 -2.412 -1.758; N 0.709 -1.083 -1.559; C 1.716 -0.744 -2.544; H -0.613 -2.634 -0.993; H -0.334 -2.510 -2.748; H 0.929 -3.197 -1.684; H 1.304 -0.759 -3.572; H 2.116 0.266 -2.363; H 2.569 -1.449 -2.516", "run_times": ["ωB97X-D3(BJ) relaxations of a neutral species, with its vibrations, and its single points in four functionals and with spin–orbit coupling, and its ions at that structure, its Hartree–Fock orbitals and its dipole in small fields, in PySCF (20 atoms): 1,659 s on 8 vCPUs (AMD EPYC).", "ωB97X-D3(BJ) single points of a neutral and its cation, with the neutral's Hartree–Fock orbitals and G0W0 levels, in PySCF (20 atoms): 257 s on 8 vCPUs (AMD EPYC)."]}